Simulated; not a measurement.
{"series": "The residual resistivity of IrAl (CsCl type) as it loses its order", "what_changes": "the long-range chemical order, and lastly the lattice", "about": "These values are gathered from the members' own records, and the series may have further members that aren't given here. A pair of members is compared in the methods that have both. The methods disagree on it if two put it in opposite orders, each by more than any stated margin, and it's otherwise too close to tell if one is within that margin. Signs are counted likewise. A percentage is null where the mean size is within the margin. Agreement between methods doesn't show that they're right.", "quantities": [{"quantity": "the residual resistivity, in µΩ·cm", "methods_and_checks": [{"for": ["an order of 0.91", "an order of 0.75", "an order of 0.51", "an order of 0.00"], "about": "The Kubo–Greenwood formula on plane-wave DFT in VASP, with our own extrapolation from an added scattering rate η to none, in three random supercells of about 200 sites, with their atoms at rest after relaxations by a learned potential and then PBEsol. The cells' scatter leaves a value unsure by several per cent or more, in all the methods alike, so close members' order is unsure. We didn't calculate whether a crystal would hold so much disorder. We compared about 680 of our results with about 3 defects for each 100 sites, in PBEsol, with the dilute limit by another method and program, which they needn't match exactly. In hosts with ample carriers, about 530 defects with no spin gave a median of 0.99 times that limit, with four fifths between 0.78 and 1.22 times, and all between 0.3 and 2.5. Another 70 weak scatterers, whose limit is under 5 µΩ·cm, gave 0.8 to 2.3 times, and 34 that were run with spin 0.2 to 1.9. In semimetals and other hosts with few carriers, 46 gave 0.1 to 3.3 times. That leaves out the cases that we call unresolved and ten whose guests lay in another place, and no larger amount was compared. The functionals share these errors, so their spread is no bound on them. This method narrowly passed its lab check on crystals. r²SCAN (or PBEsol, for three with moments) was off by a factor of 1.32 on average, where our limit for passing is 1.35, against the measured residual resistivities of 21 crystals with 2 to 26% of vacancies or solutes. It gave 0.6 to 1.3 times the measured value, but 3.5 times for one nitride whose perfect crystal is unstable. It put in the right order all ten pairs that differ only in amount, and whose measured values differ by over 20%. None had interstitials or exchanged atoms, and none was of NiAl, TiN, Ru, Mo, Rh or Ir."}, {"for": ["amorphous"], "about": "The Kubo–Greenwood formula on plane-wave DFT in VASP, with our own extrapolation from an added scattering rate η to none, in three glasses of about 140 atoms that a learned potential quenched, with their atoms at rest after relaxations by a learned potential and then PBEsol. The cells' scatter leaves a value unsure by several per cent or more, in all the methods alike, so close members' order is unsure. We haven't tested the size of the glass's cell, or the speed of its quench. This method missed its lab check on glasses. r²SCAN (or PBEsol, for one with moments) was off by a factor of 1.5 on average, where our limit for passing is 1.35, against the measured resistivities of 14 amorphous alloys of transition metals with Si, Al or N. It was too low for 12 of them, and sevenfold too low for the richest in Si. It also put two of Ti with Si in the wrong order, among three pairs that differ only in composition. All were of two elements, only one had N, and none had Cu, Ru, Rh, Ir, B, C, O or two transition metals."}], "members": [{"member": "an order of 0.91", "note": "In r²SCAN, PBEsol and LDA the cells differ so much that the value is over 15% unsure. Spin–orbit coupling, which these values lack, raised the resistivity of a lone defect of their sort by 46% in our other runs. A cell changed its shape by 4%, which a film's surroundings might not allow.", "r²SCAN": 191.0, "PBEsol": 175.0, "LDA": 170.0}, {"member": "an order of 0.75", "note": "Spin–orbit coupling, which these values lack, raised the resistivity of a lone defect of their sort by 46% in our other runs. A cell changed its shape by 7%, which a film's surroundings might not allow.", "r²SCAN": 230.0, "PBEsol": 217.0, "LDA": 213.0}, {"member": "an order of 0.51", "note": "Spin–orbit coupling, which these values lack, raised the resistivity of a lone defect of their sort by 46% in our other runs. In the relaxation up to 15% of a cell's atoms on sites moved by over 0.6 Å, so the lattice has partly rebuilt itself, and the name says only how it began. A cell changed its shape by 11%, which a film's surroundings might not allow. A relaxation stopped early, with forces of up to 0.19 eV/Å and pressures of up to 0.1 GPa.", "r²SCAN": 221.0, "PBEsol": 211.0, "LDA": 208.0}, {"member": "an order of 0.00", "note": "In the relaxation up to 42% of a cell's atoms on sites moved by over 0.6 Å, so the lattice has partly rebuilt itself, and the name says only how it began. A cell changed its shape by 5%, which a film's surroundings might not allow.", "r²SCAN": 237.0, "PBEsol": 226.0, "LDA": 222.0}, {"member": "amorphous", "r²SCAN": 210.0, "PBEsol": 201.0, "LDA": 199.0}], "agreement": {"margin": 2.0, "all methods": {"on_each_member's_sign": {"agree": 5, "disagree": 0}, "on_each_pair's_order": {"agree": 10, "disagree": 0}}, "PBEsol against r²SCAN": {"on_each_member's_sign": {"agree": 5, "disagree": 0}, "on_each_pair's_order": {"agree": 10, "disagree": 0}, "mean_difference": -11.8, "mean_absolute_difference_as_percent_of_the_mean_size": 5.4, "mean_absolute_difference_in_changes_between_members_as_percent_of_their_mean_size": 15.2}, "LDA against r²SCAN": {"on_each_member's_sign": {"agree": 5, "disagree": 0}, "on_each_pair's_order": {"agree": 10, "disagree": 0}, "mean_difference": -15.4, "mean_absolute_difference_as_percent_of_the_mean_size": 7.1, "mean_absolute_difference_in_changes_between_members_as_percent_of_their_mean_size": 21.4}}}]}